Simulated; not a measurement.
{"formula": "Cr2VS4", "space_group": "C2/m", "property": "refractive index and optical absorption", "method": {"name": "r²SCAN by independent particles, moved to HSE06's gap, without excitons, local fields, phonons or spin–orbit coupling", "program": "dft", "known_error": "We have no test on magnets, and in our tests on 54 other crystals with direct gaps over 1.2 eV, it missed the refractive index measured below the gap by 3% on average."}, "notes": ["HSE06 can open a false gap in a magnetic chalcogenide, pnictide or intermetallic compound of V, Cr, Fe, Co or Ni that is really a metal, or make a real gap far too wide: in one of our tests three times the measured one.", "The onsets share the error of HSE06's gap. In our tests on 44 magnetic insulators of 3d metals, HSE06 missed the measured gap, mostly an edge of absorption, by 0.7 eV on average, and was usually too wide.", "The remaining notes are on the crystal's structure and ground state.", "r²SCAN can choose the wrong magnetic order, or give one to a crystal that really has none."], "caution": "Some of these results are doubtful; see the notes after them.", "structure": {"cell": {"a": 12.825, "b": 3.415, "c": 6.045, "beta": 117.54}, "sites": [["Cr", "4i", 0.2569, 0, 0.2724], ["V", "2a", 0, 0, 0], ["S", "4i", 0.128, 0, 0.4556], ["S", "4i", 0.3661, 0, 0.0309]], "relaxed_in": "r²SCAN", "starting_structure": "a calculated one from the Alexandria database"}, "values": {"refractive_index_at_long_wavelengths": 3.15, "electronic_permittivity": 9.95, "refractive_index_at_589_nm": 4.17, "refractive_index_at_589_nm_by_polarisation": {"at 22° from c": 3.83, "at 22° from b": 4.13, "nearly perpendicular to the bc plane": 4.52}, "birefringence_at_long_wavelengths": 0.149, "birefringence_at_589_nm": 0.689, "abbe_number": null, "onset_of_direct_absorption_at_1_per_μm_eV": 1.8, "onset_above_band_gap_eV": 0.15, "onset_of_direct_absorption_at_10_per_μm_eV": 2.09, "direct_absorption_at_589_nm_per_μm": 12, "efficiency_of_an_ideal_solar_cell_0.5_μm_thick_by_direct_absorption_percent": 25.6}, "ground_state": {"method": "r²SCAN", "program": "dft", "energy_above_hull_meV_per_atom": 0, "magnetic_order": "antiferromagnetic"}, "notes_on_the_results": {"notes": ["Every transition is moved up by 0.97 eV, which makes the least direct gap 1.68 eV, as in HSE06. That is also its band gap, to within 0.02 eV.", "The transition across r²SCAN's least direct gap is weak: its Kane energy 2|p|²/m is 0.08 eV, as a mean over polarisations. No transition at that point up to 3.0 eV higher has a mean Kane energy of 1 eV.", "Some polarisation reaches 1 per μm at 1.70 eV, and at 1.98 eV all of them do, a spread of 0.28 eV. The first polarisation lies at 55° from c and the last at 36° from b, 67° apart.", "Up to 9 eV, the mean ε₂, smoothed, has peaks of 9.4 at 3.2 eV and 9.1 at 5.6 eV.", "Light of 589 nm lies above the direct gap, so the index there is the real part of a complex one, which we haven't tested and which can change fast with the wavelength. The mean index doesn't rise from 656 nm to 486, where it is 3.78 and 3.61, so it has no Abbe number.", "Sunlight (AM1.5G) offers 23.8 mA/cm² above the band gap of 1.66 eV, of which a film 500 nm thick on a mirror, with no reflection at its front, absorbs 20.5. With only the radiative loss of a perfect absorber with that gap, a film's efficiency would be 25.6%. That is as uncertain as the absorption near the edge.", "The shift exceeds the gap that it corrects, so the strength of the absorption near the edge is uncertain. Where that absorption is strong, the index is uncertain too, even at long wavelengths. In a magnet one shift for all transitions is crude, and those within an ion's own shell, which colour many such crystals, are missing. Its magnetic order, with its orbitals, has less symmetry than the given structure, and so adds to any difference between polarisations. Domains, or warmth, would average that part out.", "The remaining notes are on the crystal's structure and ground state.", "Learned potentials relaxed some other structures of this formula and put them higher, and DFT didn't calculate them, so one may still be lower.", "In its magnetic order, a distortion strains the crystal by up to 0.3% and shifts atoms by up to 0.04 Å, which is averaged out in the structure that is given.", "Without a U, the gap in r²SCAN of a compound with moments on an open d shell can be several times too narrow."]}, "run_times": {"this_property": ["HSE06 single point with band energies (14 atoms, 36 k-points, bands at 10 k-points, spin-polarised): 42 s on 16 vCPUs (AMD EPYC).", "r²SCAN single point with independent-particle optics, 2 runs (14 atoms, 180 k-points, spin-polarised): 28 s (1 k-point for the optics, 50 empty bands) and 13 min (78 empty bands) on 16 vCPUs (AMD EPYC).", "Together these used 3.8 vCPU-hours."]}}